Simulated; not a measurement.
{"formula": "Cs2SeF6", "space_group": "P-3m1", "property": "band gap under pressure", "method": {"name": "r²SCAN, from cells of slightly less and more volume with the shape and atoms relaxed, at 0 K", "program": "dft", "known_error": "In our tests of r²SCAN on nine mostly stiff crystals without moments, the gap's dE/d ln V was on average 1.0 eV from the measured one and its dE/dP 7 meV per GPa, though a soft crystal's error per GPa can be many times that."}, "notes": ["The remaining notes are on the crystal's structure and ground state.", "The gap of a halide in r²SCAN is typically 25 to 35% too narrow, by our tests."], "caution": "Some of these results are doubtful; see the notes after them.", "structure": {"cell": {"a": 6.271, "c": 5.029}, "sites": [["Cs", "2d", "1/3", "2/3", 0.298], ["Se", "1a", 0, 0, 0], ["F", "6i", 0.1497, 0.8503, 0.7854]], "relaxed_in": "r²SCAN", "starting_structure": "a calculated one from the Open Quantum Materials Database"}, "values": {"gap_slope_with_pressure_meV_per_GPa": -14.0, "gap_slope_with_log_volume_eV": 0.33, "least_direct_gap_slope_with_log_volume_eV": 0.25, "hydrostatic_bulk_modulus_GPa": 23.6}, "ground_state": {"method": "r²SCAN", "program": "dft", "energy_above_hull_meV_per_atom": 0, "band_gap_eV": 4.51, "magnetic_order": "none"}, "notes_on_the_results": {"notes": ["With 2% less and more volume (steps of 0.02 in ln V), and the shape and atoms relaxed, the pressure changes by +0.51 and −0.44 GPa, which is a bulk modulus of 23.6 GPa. Each 1% of volume changes a by 0.23% and c by 0.53%.", "The r²SCAN gap changes by −6 meV when squeezed and by +7 meV when stretched, so dE/d ln V is 0.33 eV and dE/dP is −14.0 meV per GPa.", "The least direct gap changes by −5 meV when squeezed and by +5 meV when stretched, so its dE/d ln V is 0.25 eV and its dE/dP is −10.7 meV per GPa.", "A slope of under 1 eV in the volume is within the method's error, so even its sign is unsure."]}, "run_times": {"this_property": ["r²SCAN relaxation in a fixed cell, 5 runs (9 atoms, 252 k-points): from 7 s (3 steps) to 10 s (1 step) on 16 vCPUs (Intel Xeon), summing to 42 s.", "r²SCAN single point with band energies, 3 runs (9 atoms, 80 k-points, bands at 53 k-points): 12 to 14 s each on 4 vCPUs (Intel Xeon), summing to 38 s.", "Together these used 14 vCPU-minutes."]}}